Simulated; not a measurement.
{"formula": "Rh3Pt5", "space_group": "Cmmm", "property": "orbital make-up of the electronic states", "method": {"name": "r²SCAN, with Löwdin's projections of the states", "program": "our DFT code", "known_error": "In our tests on 61 crystals, our DFT code and VASP agreed within 0.05 eV on a centre and 1 point on a share nine times in ten, but another choice of orbitals often changes a share by 10 to 60% of itself, and typically moves a centre by 0.1 eV, or by 0.3 for an early metal's d and 0.7 for a metal's p."}, "notes": ["Our DFT code projects the states on free atoms' orbitals, made orthogonal by Löwdin's method, and our own script averages over energy, so counts and shares are approximate.", "A shell's centre is the mean energy of the middle 80% of its filled states, over all its element's atoms, and its marks are the means around their 10% and 90% points. Its count includes its share of the bonds, so a formally empty shell has one too.", "Energies are from the Fermi level, and states are counted down to −12 eV. A shell may have gaps between its marks, so its centre is a mean and needn't be a level. Weight in a distant band can pull a mark far out, and the centre too.", "Densities of states are of both spins, and are converged to about 5%, except beside narrow peaks and in dips. Those at the Fermi level are averaged over about 0.1 eV, so beside a steep edge they take in its tail.", "The rest of the states lies in shells that aren't named, such as most elements' outer s, or in no orbital, as between the atoms. Most metals' empty p shells aren't projected on, so their neighbours' counts and shares take in part of that weight.", "These states are calculated without spin–orbit coupling, which would split Pt 5d.", "The remaining notes are on the crystal's structure and ground state.", "The magnetic orders were compared without spin–orbit coupling, which is strong on Rh, and can change which is lowest.", "r²SCAN can give a metal moments that are too large, or that the real one lacks, and can choose the wrong order."], "values": {"filled_shells": {"Rh 4d": {"electrons_per_atom": 8.2, "centre_eV": -2.74, "lower_mark_eV": -5.7, "upper_mark_eV": -0.5}, "Pt 5d": {"electrons_per_atom": 8.9, "centre_eV": -3.69, "lower_mark_eV": -6.1, "upper_mark_eV": -0.8}}, "states_at_the_fermi_level_per_eV_per_atom": 1.56, "mean_states_per_eV_per_atom_in_ranges_from_the_fermi_level": {"−1.5 to 0 eV": 1.29, "−0.3 to 0 eV": 1.57, "0 to 0.3 eV": 1.34, "0 to 1.5 eV": 0.76}, "shares_at_the_fermi_level_percent": {"Pt 5d": 50, "Rh 4d": 47, "the rest": 4}, "states_at_the_fermi_level_per_eV_per_atom_of_its_element": {"Rh 4d": 1.94, "Pt 5d": 1.24}}, "structure": {"cell": {"a": 7.807, "b": 7.769, "c": 3.895}, "sites": [["Rh", "2a", 0, 0, 0], ["Rh", "4j", 0, 0.248, 0.5], ["Pt", "2b", 0.5, 0, 0], ["Pt", "4e", 0.25, 0.25, 0], ["Pt", "4h", 0.247, 0, 0.5]], "relaxed_in": "r²SCAN", "starting_structure": "a calculated one from the Alexandria database"}, "ground_state": {"method": "r²SCAN", "program": "our DFT code", "energy_above_hull_meV_per_atom": 9, "magnetic_order": "ferromagnetic"}, "notes_on_the_results": {"notes": ["Within 1.5 eV of the Fermi level the density of states, per eV and atom and averaged over about 0.1 eV, is highest (1.60) at −0.10 eV. Within 1.5 eV of the Fermi level it is lowest (0.26) at +1.45 eV.", "The remaining notes are on the crystal's structure and ground state.", "Spin–orbit coupling takes the ground state's largest spin moment from 0.71 to 0.40 μB."]}, "run_times": {"this_property": ["Our DFT code, r²SCAN single point with density of states (8 atoms, 441 k-points, 2,448-point k-mesh for the density of states, spin-polarised): 94 s on 16 vCPUs (Intel Xeon)."]}}